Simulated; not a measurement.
{"material": "amorphous SiO₂/largely crystalline HfO₂ with an oxide layer of 50% Ba and 50% Y, at 3.6×10¹⁴ cations/cm²", "family": "thinner and thicker dipole layers between amorphous silica and largely crystalline hafnia", "design": {"dopant": "Y", "codopant": "Ba", "share": 50, "cations": 4}, "added_cations_1e14_per_cm2": {"Ba": 1.81, "Y": 1.81}, "method": "Learned potentials made this structure. NEP89 quenched the two films, and PET-MAD relaxed them, and then, with every mass set to 25 u, melted the middle of the stack at 5000 K, held it at 3200 K for 4.5 ps, cooled it to 1400 K in 9 ps and then to 100 K, and relaxed it. r²SCAN at 500 eV (PAW, Γ point, dipole correction) then relaxed it for up to 12 steps, towards 0.12 eV/Å. Atoms tagged 0 stayed where the potentials put them, and those tagged 2 moved as one body. The undoped stacks' and crystalline oxides' values were calculated beforehand in the DFT code, with the same PAW files. A threshold shift is the vacuum step of a blank, which is the same stack with a layer of HfO₂, less this stack's. The blank's layer has as many cations as this one. What HSE06 adds to the blank is taken from a blank with eight. No cell was tested for whether bonds still join the silica to the hafnia.", "check_against_measurements": "At this dose the method failed its check. With La, Al and Y, mean shifts from the blank were 0.165 V off, where predicting no shift gives 0.166, though the three came out in the measured order. From the stack with no layer, which wasn't the check's zero, they were 0.05 V off. The measured values were interpolated or scaled from other doses, and the other elements and quantities are unchecked at this one. No measured shift was compared for Ba. Measured with Y alone, in other stacks: −0.14 V for 0.1 nm of its oxide, and −0.22 V for 0.7 nm (Zheng et al., IEEE Transactions on Electron Devices, 2022).", "limits": "There is no silicon channel, gate metal or fixed charge, and the layer was put at the interface by hand. The potentials have no explicit long-range electrostatics. PET-MAD's energies favour large dipoles more than r²SCAN's do, so it probably exaggerates differences between layers. The slab's free faces can set its gap. The melt's height is fixed by an assumed volume for each oxide, which the added thickness mostly repeats.", "note": "This is one small glass. Its step scatters from glass to glass by 0.6 to 1.2 V, depending on the layer, so only the mean of many is a prediction. A state's shares are as the DFT code divides it among the atoms, and another division would give other shares.", "zero_of_the_shifts": "The blank only adds HfO₂ to HfO₂, which should shift nothing, yet its vacuum step lies 0.21 ± 0.05 V from that of the stack with no layer, for an unknown cause. So the zero of these shifts is unsure by about that much, and those from the blank were mostly more negative than the measured ones.", "threshold_shift_of_all_cells_V": {"mean": -0.535, "standard_error": 0.074, "cells": 128, "mean_from_the_stack_with_no_layer": -0.322}, "r2SCAN": {"vacuum_step_hafnia_less_silica_eV": -1.082, "slab_gap_eV": 3.934, "highest_filled_state_shares": {"O": 0.95, "Si": 0.0, "Hf": 0.05, "Y": 0.0, "Ba": 0.0}, "lowest_empty_state_shares": {"O": 0.5, "Si": 0.01, "Hf": 0.44, "Y": 0.02, "Ba": 0.03}, "threshold_shift_V": 0.569, "largest_force_left_eV_per_angstrom": 0.114, "dopants": {"Ba": {"effective_coordination_number": 5.25, "oxygen_bond_angstrom": 2.64, "share_of_its_oxygens_on_Si": 0.45, "share_of_its_oxygens_on_Hf": 0.64}, "Y": {"effective_coordination_number": 4.66, "oxygen_bond_angstrom": 2.218, "share_of_its_oxygens_on_Si": 0.5, "share_of_its_oxygens_on_Hf": 0.6}}, "Si_O_Si_bridges": 45, "oxygens_on_one_Si": 6, "O_O_bonds": 0}, "structure_from_the_learned_potentials": {"cell_angstrom": [10.5, 10.5, 28.0], "elements": "O O O Si O O Si O O Si Si Si O O Si Si O Si O Si O Si Si Si O O Si O Si O O O Si Si O O Si O O Si O O Si O O O O O O O O O O Si O Si Si O O Si O O O O O O O O Si O O O O Hf Hf O O O O O O O O Hf Hf O O Hf O O O Hf O O O O Hf Hf O O O O Hf O Hf O O O Hf O Hf Hf O O O O O Hf Hf Hf O O O Hf Hf O O Hf O Hf O O O Hf O Hf O O O O Hf O Hf O O Y Ba O O O Y O Ba", "tags": "011011110011110001000010000011011101011110111101000011001110011110001010212112212221211212111111112222111222212212111221122122111222221121122211111111111", "positions_angstrom": [[9.99, 1.163, 5.357], [7.032, 0.782, 11.149], [4.882, 8.559, 13.697], [6.334, 0.602, 7.146], [10.335, 8.012, 9.257], [7.563, 5.233, 12.358], [8.223, 3.842, 11.825], [0.545, 9.181, 11.342], [8.33, 4.993, 7.849], [7.31, 4.896, 9.113], [0.046, 1.682, 9.231], [4.255, 8.72, 9.802], [8.467, 9.359, 10.306], [0.726, 2.599, 10.382], [10.016, 8.405, 7.737], [2.273, 7.023, 6.967], [2.165, 5.665, 6.069], [7.68, 6.61, 11.499], [5.89, 4.426, 8.433], [10.462, 2.546, 6.146], [2.137, 4.033, 8.138], [7.879, 7.685, 5.923], [5.038, 7.443, 12.479], [8.198, 4.75, 6.232], [9.816, 9.944, 7.236], [5.176, 10.099, 6.594], [4.969, 8.501, 6.816], [7.59, 0.715, 6.128], [7.703, 1.03, 12.615], [7.251, 6.29, 9.955], [8.616, 7.689, 7.361], [4.122, 3.57, 14.42], [0.794, 3.907, 11.359], [9.737, 8.457, 10.674], [2.608, 6.528, 8.492], [7.803, 3.795, 10.238], [9.007, 10.452, 5.911], [1.885, 3.834, 12.612], [3.658, 4.84, 10.285], [7.847, 0.278, 9.859], [2.446, 0.355, 11.444], [3.49, 7.952, 6.372], [5.292, 10.101, 14.116], [9.174, 7.244, 11.581], [9.019, 1.35, 9.614], [4.475, 2.167, 11.341], [8.546, 9.016, 5.16], [9.816, 3.978, 12.034], [6.987, 0.029, 8.512], [0.841, 7.789, 7.016], [8.214, 6.169, 5.39], [1.482, 3.083, 5.785], [4.355, 7.662, 11.029], [4.066, 0.678, 11.585], [6.249, 7.796, 6.078], [5.566, 3.624, 7.034], [2.428, 5.138, 9.333], [6.631, 7.581, 12.213], [0.911, 0.316, 9.259], [2.477, 4.132, 6.553], [10.492, 2.224, 7.728], [7.554, 2.695, 12.768], [4.758, 10.109, 10.53], [2.668, 8.993, 9.55], [4.363, 6.193, 13.206], [5.664, 2.043, 7.347], [4.088, 3.887, 6.406], [4.992, 8.235, 8.405], [1.653, 9.937, 10.368], [6.736, 4.058, 5.986], [1.106, 5.143, 10.348], [9.41, 3.754, 5.802], [3.594, 0.424, 20.826], [8.97, 0.461, 18.64], [2.181, 5.681, 21.311], [5.211, 7.349, 16.882], [2.6, 7.34, 17.306], [8.802, 2.182, 22.791], [8.804, 9.178, 22.792], [2.414, 5.611, 19.154], [1.066, 0.431, 21.026], [6.317, 3.932, 21.026], [0.744, 9.182, 22.838], [6.621, 5.861, 17.546], [10.098, 0.43, 22.418], [2.629, 3.835, 17.052], [1.871, 8.93, 15.42], [2.182, 9.181, 21.312], [4.827, 2.174, 18.24], [8.803, 5.682, 22.794], [10.196, 9.249, 18.915], [9.001, 3.843, 18.649], [7.751, 2.204, 19.201], [5.306, 10.069, 15.726], [7.628, 5.787, 19.21], [4.187, 0.397, 13.232], [3.904, 7.437, 18.711], [2.268, 3.865, 14.79], [8.845, 7.425, 20.834], [3.552, 9.179, 22.784], [8.846, 0.426, 20.835], [0.744, 2.182, 22.839], [1.227, 9.205, 17.361], [7.631, 0.277, 17.102], [1.124, 5.669, 17.485], [6.318, 0.433, 21.026], [3.593, 3.928, 20.828], [1.065, 3.931, 21.023], [4.846, 7.431, 22.413], [0.092, 7.423, 17.2], [7.434, 9.182, 21.319], [2.18, 2.182, 21.311], [7.629, 9.146, 19.148], [5.992, 2.181, 22.84], [4.936, 5.477, 18.601], [10.116, 5.657, 18.935], [10.182, 2.135, 18.814], [4.845, 0.43, 22.412], [10.098, 3.93, 22.417], [1.111, 2.092, 17.338], [2.393, 2.199, 19.195], [1.067, 7.43, 21.025], [6.319, 7.432, 21.028], [3.72, 3.811, 18.728], [4.846, 3.931, 22.412], [5.992, 5.681, 22.84], [7.784, 7.504, 17.154], [6.524, 9.148, 17.318], [4.966, 9.32, 18.591], [7.432, 2.182, 21.318], [3.551, 2.179, 22.782], [3.552, 5.682, 22.783], [0.745, 5.68, 22.838], [10.098, 7.43, 22.417], [2.527, 0.47, 17.256], [9.187, 7.508, 18.732], [3.595, 7.427, 20.827], [7.566, 4.206, 17.061], [2.483, 9.128, 19.145], [8.843, 3.929, 20.835], [7.433, 5.682, 21.32], [5.992, 9.183, 22.839], [3.771, 0.509, 18.749], [0.025, 3.948, 17.158], [1.84, 5.724, 15.374], [3.323, 7.392, 15.238], [6.258, 2.227, 15.952], [10.482, 0.362, 17.008], [1.274, 2.264, 15.3], [9.166, 0.553, 12.843], [4.192, 4.089, 12.174], [6.694, 0.339, 13.729], [0.864, 0.184, 13.842]]}, "structure_after_r2SCAN": {"cell_angstrom": [10.5, 10.5, 28.0], "elements": "O O O Si O O Si O O Si Si Si O O Si Si O Si O Si O Si Si Si O O Si O Si O O O Si Si O O Si O O Si O O Si O O O O O O O O O O Si O Si Si O O Si O O O O O O O O Si O O O O Hf Hf O O O O O O O O Hf Hf O O Hf O O O Hf O O O O Hf Hf O O O O Hf O Hf O O O Hf O Hf Hf O O O O O Hf Hf Hf O O O Hf Hf O O Hf O Hf O O O Hf O Hf O O O O Hf O Hf O O Y Ba O O O Y O Ba", "tags": "011011110011110001000010000011011101011110111101000011001110011110001010212112212221211212111111112222111222212212111221122122111222221121122211111111111", "positions_angstrom": [[9.99, 1.163, 5.357], [6.953, 0.816, 11.077], [4.76, 8.654, 13.497], [6.334, 0.602, 7.146], [10.309, 8.002, 9.255], [7.569, 5.228, 12.36], [8.213, 3.835, 11.812], [0.55, 9.166, 11.311], [8.33, 4.993, 7.849], [7.31, 4.896, 9.113], [0.026, 1.649, 9.209], [4.233, 8.711, 9.765], [8.448, 9.357, 10.318], [0.721, 2.562, 10.342], [10.016, 8.405, 7.737], [2.273, 7.023, 6.967], [2.165, 5.665, 6.069], [7.685, 6.607, 11.502], [5.89, 4.426, 8.433], [10.462, 2.546, 6.146], [2.137, 4.033, 8.138], [7.879, 7.685, 5.923], [5.045, 7.463, 12.402], [8.198, 4.75, 6.232], [9.816, 9.944, 7.236], [5.176, 10.099, 6.594], [4.969, 8.501, 6.816], [7.59, 0.715, 6.128], [7.642, 1.022, 12.537], [7.242, 6.284, 9.963], [8.616, 7.689, 7.361], [4.077, 3.563, 14.255], [0.766, 3.892, 11.277], [9.721, 8.455, 10.673], [2.608, 6.528, 8.492], [7.791, 3.791, 10.23], [9.007, 10.452, 5.911], [1.902, 3.829, 12.457], [3.627, 4.893, 10.264], [7.835, 0.274, 9.852], [2.416, 0.393, 11.295], [3.49, 7.952, 6.372], [5.166, 10.183, 13.946], [9.181, 7.226, 11.571], [9.001, 1.348, 9.606], [4.428, 2.218, 11.104], [8.546, 9.016, 5.16], [9.807, 3.945, 11.996], [6.987, 0.029, 8.512], [0.841, 7.789, 7.016], [8.214, 6.169, 5.39], [1.482, 3.083, 5.785], [4.385, 7.627, 10.946], [4.024, 0.745, 11.411], [6.249, 7.796, 6.078], [5.566, 3.624, 7.034], [2.398, 5.148, 9.316], [6.647, 7.595, 12.213], [0.856, 0.264, 9.196], [2.477, 4.132, 6.553], [10.492, 2.224, 7.728], [7.52, 2.685, 12.734], [4.727, 10.111, 10.453], [2.644, 8.952, 9.508], [4.394, 6.208, 13.138], [5.664, 2.043, 7.347], [4.088, 3.887, 6.406], [4.992, 8.235, 8.405], [1.625, 9.906, 10.295], [6.736, 4.058, 5.986], [1.04, 5.136, 10.27], [9.41, 3.754, 5.802], [3.363, 0.505, 20.44], [8.777, 0.545, 18.266], [1.95, 5.762, 20.925], [5.003, 7.462, 16.54], [2.385, 7.418, 16.973], [8.571, 2.264, 22.404], [8.573, 9.26, 22.406], [2.208, 5.68, 18.785], [0.835, 0.513, 20.64], [6.086, 4.014, 20.64], [0.514, 9.263, 22.452], [6.429, 5.947, 17.142], [9.867, 0.512, 22.032], [2.425, 3.927, 16.729], [1.686, 8.991, 15.087], [1.952, 9.262, 20.925], [4.618, 2.254, 17.892], [8.572, 5.764, 22.407], [9.986, 9.325, 18.548], [8.794, 3.934, 18.276], [7.527, 2.293, 18.787], [5.056, 10.194, 15.54], [7.402, 5.879, 18.819], [4.133, 0.537, 13.057], [3.708, 7.52, 18.351], [2.205, 3.931, 14.581], [8.615, 7.507, 20.447], [3.321, 9.26, 22.398], [8.615, 0.508, 20.449], [0.513, 2.263, 22.453], [1.018, 9.282, 17.016], [7.469, 0.318, 16.728], [0.91, 5.754, 17.131], [6.087, 0.515, 20.639], [3.362, 4.01, 20.442], [0.834, 4.012, 20.637], [4.615, 7.512, 22.027], [-0.119, 7.504, 16.826], [7.203, 9.263, 20.932], [1.95, 2.263, 20.924], [7.42, 9.221, 18.786], [5.761, 2.263, 22.453], [4.736, 5.547, 18.193], [9.91, 5.751, 18.578], [9.971, 2.225, 18.473], [4.614, 0.511, 22.025], [9.867, 4.012, 22.031], [0.906, 2.176, 17.018], [2.185, 2.276, 18.817], [0.836, 7.512, 20.639], [6.088, 7.514, 20.642], [3.541, 3.896, 18.38], [4.615, 4.012, 22.026], [5.762, 5.762, 22.454], [7.585, 7.587, 16.772], [6.328, 9.223, 16.999], [4.76, 9.396, 18.274], [7.202, 2.264, 20.932], [3.32, 2.26, 22.395], [3.322, 5.764, 22.396], [0.515, 5.761, 22.451], [9.867, 7.512, 22.031], [2.324, 0.551, 16.872], [8.973, 7.587, 18.35], [3.364, 7.508, 20.44], [7.418, 4.328, 16.675], [2.267, 9.221, 18.767], [8.612, 4.011, 20.449], [7.202, 5.763, 20.934], [5.761, 9.265, 22.453], [3.565, 0.584, 18.365], [-0.182, 4.029, 16.812], [1.68, 5.798, 15.038], [3.131, 7.459, 14.934], [6.144, 2.331, 15.694], [10.289, 0.456, 16.656], [1.092, 2.396, 14.996], [9.1, 0.512, 12.681], [4.25, 4.089, 12.073], [6.626, 0.325, 13.627], [0.842, 0.332, 13.623]]}, "run_times": ["melt and quench of 2 cells with the learned potential PET-MAD, 64 runs (153 atoms): 1,870 to 5,090 s each on 4 vCPUs (AMD EPYC, Intel Xeon).", "r²SCAN relaxation, 128 runs (153 atoms): 103 to 1,250 s each on 16 vCPUs (AMD EPYC, Intel Xeon).", "HSE06 single point, 4 runs (153 atoms): 381 to 768 s each on 16 vCPUs (AMD EPYC, Intel Xeon)."]}